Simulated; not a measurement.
{"formula": "Y3RhAu", "space_group": "P2_1/c", "property": "plasma frequency and Fermi velocity", "method": {"name": "r²SCAN", "program": "The DFT code and BoltzTraP2 26.3.1", "known_error": "In our tests on 28 metals, its plasma frequencies missed the measured ones by 13% in the median and were mostly too high, most of all in the magnets Fe and FeSn, at 1.7 and 2.6 times the measured."}, "notes": ["BoltzTraP2 interpolated the bands from 2324 irreducible k-points. The sums over the Fermi surface are at 300 K, without spin–orbit coupling. The plasma frequency is Drude's, unscreened. All electrons are taken to have one mean free path λ, which isn't calculated. Correlations that make electrons heavier are left out."], "values": {"plasma_frequency_eV": 1.87, "rms_fermi_velocity_1e5_m_per_s": 2.16, "resistivity_times_mean_free_path_1e-16_ohm_m2": 32.3, "lowest_plasma_frequency_eV": 1.49, "highest_plasma_frequency_eV": 2.19, "resistivity_times_mean_free_path_along_best_axis_1e-16_ohm_m2": 24.7, "resistivity_times_mean_free_path_along_worst_axis_1e-16_ohm_m2": 48.0}, "structure": {"cell": {"a": 8.781, "b": 7.23, "c": 8.227, "beta": 104.59}, "sites": [["Y", "4e", 0.0445, 0.006, 0.2157], ["Y", "4e", 0.277, 0.6495, 0.1018], ["Y", "4e", 0.3467, 0.1824, 0.989], ["Rh", "4e", 0.0606, 0.1875, 0.519], ["Au", "4e", 0.4138, 0.5402, 0.8127]], "relaxed_in": "r²SCAN", "starting_structure": "a calculated one from the Alexandria database"}, "ground_state": {"method": "r²SCAN", "program": "dft", "energy_above_hull_meV_per_atom": 32, "magnetic_order": "none"}, "notes_on_the_results": {"notes": ["The plasma frequency is 2.19 eV at 3° from a, 1.87 along b and 1.49 at 3° from the normal to the ab plane, with a root mean square of 1.87. On their own k-mesh, these sums have 0.72 states per eV and atom at the Fermi level.", "The resistivity times λ is 24.7 × 10⁻¹⁶ Ω m² at 4° from a, 31.6 along b and 48.0 at 4° from the normal to the ab plane, with a harmonic mean of 32.3."]}, "run_times": {"this_property": ["r²SCAN single point with band energies, 12 runs (20 atoms, 90 k-points): from 30 s (bands at 53 k-points) to 2.7 min (bands at 320 k-points) on 16 vCPUs, summing to 19 min.", "BoltzTraP2, band interpolation and Boltzmann transport, 5 runs (20 atoms): from 2 s (10 bands, 53 irreducible k-points) to 23 s (12 bands, 2,324 irreducible k-points) on 4 vCPUs (AMD EPYC), summing to 39 s.", "Together these used 5.1 vCPU-hours."]}}